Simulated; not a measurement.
{"step": "Al(N(CH3)2)3F* → Al(N(CH3)2)2F* + N(CH3)2*", "face": "γ-TiAl(110)", "about": "Part of a network of reactions for the thermal atomic layer deposition of TiAl on itself. The slab was cut from the crystal at rev-vdW-DF2's lattice (a = 2.808, c = 4.064 Å), and is 8.4 Å thick, with its lowest 57% of atoms held and Al outermost. Its indices are those of the usual four-atom cell, whose a is √2 times that one. In rev-vdW-DF2 it had the lowest surface energy, by only 1 to 3%, of 8 endings of 5 low-index faces that aren't polar, each in its smallest cell, at chemical potentials midway between those of the film's equilibria with its two neighbouring solids. In rev-vdW-DF2's tests of this slab with Cl, CO and an adatom, a finer k-mesh than the energies' moved an energy of adsorption by up to 0.02 eV (1.3%), a wider cell (where the site was the same) by 0.02 eV (1.4%), and more held layers by 0.09 eV (6.0%), where the percentages are of those energies' mean size. The film is taken to be this form of the crystal, though it may grow in another, or be amorphous. The clean slab has no moment in rev-vdW-DF2, but r²SCAN+rVV10 has a magnetic state that is 5 meV an atom lower, which isn't used.", "method": "Plane-wave PAW DFT in our DFT code. rev-vdW-DF2 made the structures and vibrations, from starts that learned potentials proposed, and r²SCAN+rVV10, optB88-vdW and RPBE are single points on those structures. optB88-vdW is close kin to rev-vdW-DF2, so their agreement shows little, and RPBE has no dispersion, so it binds large fragments too weakly. A star marks what is adsorbed. Each fragment is alone in its cell on a clean face, where a film that grows is crowded and rough. Energies are electronic, with no zero-point energy unless they say so. The slab is Al64Ti48, with its lowest 64 atoms held, in a cell of 1.83 nm² by 27.5 Å, with a dipole correction. Its k-mesh is 2×2 shifted for structures and 2×2 shifted for energies, which are extrapolated from a Gaussian smearing of 0.2 eV. Each energy had a search for lower electronic states. rev-vdW-DF2's also tested for a magnet, and the other methods have spin only where it found one. Wavenumbers are with the slab held still, so by the reduced mass the stretch of a bond to one of its atoms is too low, by up to about half where that atom is much the lighter. Reactants and products are each at their lowest found, and apart, from runs that aren't among those timed here. Atoms count as bonded within 1.22 times the sum of their covalent radii plus 0.1 Å, and hollows of different stacking aren't told apart.", "search": "The learned potential PET-MAD began 18 scans and 40 guesses with the bonds half made, and refined the lowest, which it also tried at 24 other places. Another learned potential climbed from 32 copies of the lowest tops. DFT tried 3 of the lowest paths, and a lower one may exist. Moves between sites and conformers are taken to be faster than the step. One calculator jumped between all these structures, which is the likely cause of any warning on its trajectory's energy.", "known_errors": ["Against 15 barriers of small molecules on Ru, Rh, Ir and NiAl, derived from measurements (three are those of functionals that match molecular beams, one of them RPBE), the mean absolute error was 0.41 eV (46% of the mean size) in rev-vdW-DF2, 0.50 (55%) in r²SCAN+rVV10, 0.35 (39%) in optB88-vdW and 0.16 (18%) in RPBE. On average rev-vdW-DF2 put the 7 from the gas 0.56 eV (77%) too low, the 5 splittings on the surface 0.29 eV (31%) too low and the 3 recombinations 0.28 eV (22%) too high. In rev-vdW-DF2, 29 differences between them of over 0.2 eV (0.87 on average) were 58% off, and 86% had the right sign. So rev-vdW-DF2 missed our pass mark (0.2 eV and 25%, with differences under 50% off and 85% right in sign). RPBE met it. Trends between faces are barely tested. No measured case had a halogen, a precursor or a large ligand, or was on Mo or a silicide.", "In all 26 whole reactions that were checked against tabulated enthalpies (of metal halides, carbonyls and RuO₄), all four methods put the way from the gaseous precursor to the film too far uphill, by a mean 1.6 to 1.9 eV a molecule (47% to 57% of the mean size). Their spread doesn't show this error, and how it's shared among the steps is unknown.", "A random 162 steps were searched again on PET-MAD alone, about three times as hard and from another seed. In rev-vdW-DF2 its top was over 0.1 eV lower (about 14% of a typical barrier) in 24, and that much higher in 11. Only 10 of the lower ones were converged saddles that lead to the products, and those were at most 0.5 eV lower.", "As a test of the program alone, VASP made r²SCAN+rVV10 single points on the same structures for 1099 steps of smaller fragments without spin. Its barriers differed from our DFT code's by a mean 0.004 eV (0.6% of their mean size), and by at most 0.03."], "outcome": "The top is a saddle that was converged on DFT's forces, with a negative curvature along its mode. DFT relaxations from its two sides gave the structures before and after it. Those could stop at 0.05 eV/Å, so either may be a shelf and no true minimum.", "top_above_the_reactants_eV": {"rev-vdW-DF2": 0.56, "r²SCAN+rVV10": 0.58, "optB88-vdW": 0.6, "RPBE": 0.5, "range": "0.10 eV, 18% of their mean size (0.04 eV without RPBE)"}, "reaction_energy_eV": {"rev-vdW-DF2": -0.61, "r²SCAN+rVV10": -0.65, "optB88-vdW": -0.51, "RPBE": -0.74, "range": "0.23 eV, 37% of their mean size (0.14 eV without RPBE)", "signs": "agree"}, "rates": {"about": "By transition-state theory, at kT/h over the highest in free energy of the top and the two sides, with no tunnelling, diffusion or count of equivalent paths. Where two fragments meet, a constant is per site, and is to be multiplied by both coverages. The adsorbate's atoms vibrate harmonically on a rigid slab, with imaginary modes and those under 50 cm⁻¹ raised to that, which understates the entropy of what is loosely bound.", "°C": [200, 300, 400], "forward": {"rev-vdW-DF2_zero_point_change_to_the_top_eV": -0.07, "rev-vdW-DF2_prefactor_over_the_top_at_300_°C_per_s": "1.3e+13", "log10_rate_constant_per_s": {"rev-vdW-DF2": [7.9, 8.8, 9.5], "r²SCAN+rVV10": [7.6, 8.6, 9.3], "optB88-vdW": [7.4, 8.4, 9.1], "RPBE": [8.5, 9.3, 9.9], "range": [1.1, 0.9, 0.8], "range_without_RPBE": [0.5, 0.4, 0.4]}}, "backward": {"rev-vdW-DF2_zero_point_change_to_the_top_eV": 0.0, "rev-vdW-DF2_prefactor_over_the_top_at_300_°C_per_s": "5.2e+12", "log10_rate_constant_per_s": {"rev-vdW-DF2": [0.3, 2.5, 4.0], "r²SCAN+rVV10": [-0.4, 1.9, 3.5], "optB88-vdW": [0.9, 3.0, 4.4], "RPBE": [-0.5, 1.8, 3.4], "range": [1.4, 1.2, 1.0], "range_without_RPBE": [1.3, 1.1, 0.9]}}}, "in_rev-vdW-DF2": {"apart": {"Al(N(CH3)2)3F*": "Al to 1 Al; N to 1 Al (×3)", "Al(N(CH3)2)2F*": "Al to 4 Al and 1 Ti; N to 1 Al (×2); F to 1 Al", "N(CH3)2*": "N to 2 Al"}, "along_the_path": {"before": {"eV_against_the_top_on_the_structures_mesh": -0.56, "parting_Al1–N15_Å": 2.0, "bonded": "Al to 1 Al; N to 1 Al (×3)"}, "top": {"eV_against_the_top_on_the_structures_mesh": 0.0, "parting_Al1–N15_Å": 2.83, "bonded": "Al to 2 Al; N to 1 Al (×3)"}, "after": {"eV_against_the_top_on_the_structures_mesh": -0.15, "parting_Al1–N15_Å": 3.69, "bonded": "Al to 2 Al and 1 Ti; N to 1 Al (×3)"}}, "at_the_top": {"bonds_to_the_slab_Å": {"Al1–Al(s)": [2.83, 2.92], "N6–Al(s)": [1.99], "N15–Al(s)": [1.88], "N24–Al(s)": [2.0]}, "own_bonds_Å": {"Al1–N6": 2.0, "C2–N6": 1.48, "N6–C7": 1.48, "C11–N15": 1.46, "N15–C16": 1.46, "Al1–N24": 1.96, "C20–N24": 1.48, "N24–C25": 1.48, "Al1–F29": 1.7}, "bader_charge_e": -1.57, "bader_charges_e": {"Al1": 1.91, "C2": 0.28, "N6": -1.5, "C7": 0.3, "C11": 0.33, "N15": -1.37, "C16": 0.33, "C20": 0.28, "N24": -1.52, "C25": 0.3, "F29": -0.88}, "work_function_eV": {"clean": 4.27, "with_it": 4.05}, "largest_move_of_a_slab_atom_Å": 0.34, "wavenumbers_cm-1": "93i 63 70 75 90 126 135 143 153 174 185 194 196 209 213 222 240 243 254 267 286 294 301 319 350 375 384 460 493 505 515 528 712 878 892 917 1011 1022 1027 1063 1071 1075 1083 1096 1102 1115 1133 1137 1196 1204 1206 1375 1378 1381 1392 1402 1405 1409 1411 1414 1424 1425 1427 1431 1436 1445 1447 1456 1465 2838 2850 2861 2869 2888 2902 2907 2912 2943 2950 2954 2958 2962 2963 2987 3021 3029 3049", "structure_Å": "Al1 0.00 0.00 2.12; C2 -2.30 1.50 2.61; H3 -3.37 1.74 2.47; H4 -1.72 2.24 2.04; H5 -2.05 1.60 3.68; N6 -2.00 0.13 2.14; C7 -2.81 -0.78 2.99; H8 -2.43 -0.81 4.02; H9 -3.85 -0.43 3.00; H10 -2.82 -1.80 2.57; C11 3.53 0.91 3.01; H12 3.97 0.01 2.56; H13 3.16 0.64 4.02; H14 4.34 1.65 3.13; N15 2.44 1.44 2.19; C16 1.96 2.67 2.81; H17 2.72 3.47 2.76; H18 1.06 3.05 2.31; H19 1.70 2.49 3.87; C20 1.86 -2.02 2.66; H21 2.53 -1.39 2.05; H22 1.92 -1.71 3.72; H23 2.21 -3.07 2.58; N24 0.47 -1.91 2.17; C25 -0.35 -2.87 2.94; H26 0.14 -3.85 2.93; H27 -0.46 -2.54 3.99; H28 -1.34 -2.99 2.49; F29 0.24 0.50 3.72; Al(s) -2.19 -0.25 0.20; Al(s) 0.22 -2.05 0.19; Al(s) 2.45 1.24 0.32"}}, "notes": ["Whatever has over nine atoms other than H is in a wider cell than the rest. Each energy is taken against its own cell's clean slab."], "run_times": ["a search for a fragment's poses with the learned potential PET-MAD (141 atoms): 1,107 s on 16 vCPUs (AMD EPYC).", "a search for a step's saddles with the learned potential PET-MAD (141 atoms): 1,579 s on 16 vCPUs (AMD EPYC).", "rev-vdW-DF2 search for a saddle and its ends in our DFT code, with the learned potential PET-MAD choosing the steps (141 atoms): 2,565 s on 16 vCPUs (Intel Xeon).", "rev-vdW-DF2 relaxation of a slab in our DFT code (112 atoms): 58 s on 16 vCPUs (AMD EPYC).", "rev-vdW-DF2 single point on a slab in our DFT code, with a search for lower electronic states, 3 runs (112 to 141 atoms): 32 to 489 s each on 16 vCPUs (AMD EPYC).", "r²SCAN+rVV10 single point on a slab in our DFT code, with a search for lower electronic states, 2 runs (112 to 141 atoms): 96 to 246 s each on 16 vCPUs (AMD EPYC, Intel Xeon).", "optB88-vdW single point on a slab in our DFT code, with a search for lower electronic states, 2 runs (112 to 141 atoms): 53 to 142 s each on 16 vCPUs (AMD EPYC).", "RPBE single point on a slab in our DFT code, with a search for lower electronic states, 2 runs (112 to 141 atoms): 35 to 51 s each on 16 vCPUs (AMD EPYC).", "searches for saddles and their ends with a learned potential, and not DFT (141 atoms): 45 s on one shared H100.", "rev-vdW-DF2 force constants of an adsorbate by finite differences in our DFT code, 5 runs (141 atoms): 896 to 2,234 s each on 16 vCPUs (AMD EPYC, Intel Xeon)."]}